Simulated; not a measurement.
{"formula": "Ta2PtC", "space_group": "R-3m", "property": "relaxed structure and formation energy", "method": {"name": "r²SCAN", "program": "dft", "known_error": "On alloys and other crystals with few anions or none in our tests, it missed measured formation enthalpies by 0.05 eV per atom and volumes by 1.5% on average. Its competing phases and elements may have used any of our builds. Put on one zero, their energies agreed within 0.13 meV per atom in nine of ten, but about one magnetic run in fifty ended in another state."}, "notes": ["A learned potential took the relaxation's first steps, and DFT finished it. No distortion of lower symmetry was looked for, except any that an order of spins or orbitals brings, so the crystal may be unstable against one.", "The values with spin–orbit coupling rest on a further run, with no atom moved. All the others leave it out.", "The hull is built from a list of measured and predicted phases of these elements, in the same method. Most of those were relaxed by a learned potential and then loosely by DFT, which in a few left the potential's cell as it was.", "In our tests the cohesive energies of 22 transition metals missed by 0.4 eV per atom on average, and a compound carries its elements' errors in proportion.", "The states at the Fermi level are averaged over about 0.1 eV.", "The formation energy is relative to bcc Ta, fcc Pt and graphite.", "Our list of phases has no other structure of this formula, so none was compared."], "structure": {"cell": {"a": 3.087, "c": 20.611}, "sites": [["Ta", "6c", 0, 0, 0.2264], ["Pt", "3a", 0, 0, 0], ["C", "3b", 0, 0, 0.5]], "relaxed_in": "r²SCAN", "before_relaxation": {"source": "a calculated one from the Alexandria database", "space_group": "R-3m", "cell": {"a": 3.104, "c": 20.75}, "sites": [["Ta", "6c", 0, 0, 0.2261], ["Pt", "3a", 0, 0, 0], ["C", "3b", 0, 0, 0.5]]}}, "values": {"formation_energy_eV_per_atom": -0.648, "energy_above_hull_meV_per_atom": 102, "cohesive_energy_eV_per_atom": 7.95, "band_gap_eV": 0.0, "states_at_fermi_level_per_eV_per_atom": 0.61, "unenhanced_sommerfeld_coefficient_mJ_per_K2_per_mol_of_atoms": 1.45, "density_g_per_cm3": 16.67, "volume_Å3_per_atom": 14.17, "magnetic_order": "none", "formation_energy_with_spin_orbit_eV_per_atom": -0.65, "band_gap_with_spin_orbit_eV": 0.0, "states_at_fermi_level_with_spin_orbit_per_eV_per_atom": 0.6, "dimensions_of_bonding": 3, "is_polar": false, "nearest_neighbours_Å": {"Ta–C": 2.17, "Ta–Pt": 2.84}, "neighbours": {"Ta": "3 C at 2.17 Å, 3 Pt at 2.84 Å and 9 Ta (3 at 3.04 and 6 at 3.09 Å)", "Pt": "6 Ta at 2.84 Å and 6 Pt at 3.09 Å [cuboctahedron]", "C": "6 Ta at 2.17 Å [CTa₆ octahedron]"}, "lowest_mixture_of_other_formulas": [{"formula": "Ta4C3", "space_group": "R-3m", "share_of_atoms": 0.438, "formation_energy_eV_per_atom": -0.715, "structure_is_from": "our own calculations"}, {"formula": "TaPt2", "space_group": "Cmcm", "share_of_atoms": 0.375, "formation_energy_eV_per_atom": -0.817, "structure_is_from": "the Materials Project"}, {"formula": "Ta2C", "space_group": "P-3m1", "share_of_atoms": 0.188, "formation_energy_eV_per_atom": -0.698, "structure_is_from": "the Materials Project"}], "energy_above_that_mixture_meV_per_atom": 102}, "notes_on_the_results": {"notes": ["Through its 3 C, Ta shares edges with 3 Ta, and corners with 9 Ta (Ta–C–Ta 91 to 180°). That count leaves out Pt.", "No lower state came from starting with parallel or opposed spins."]}, "run_times": {"relaxation_and_ground_state": ["The learned potential PET-MAD, first guess at the structure, which DFT may not use (4 atoms): 9 s on 4 vCPUs (AMD EPYC).", "r²SCAN single point, 7 runs: from 4 s (4 atoms, 200 k-points, spin-polarised) to 9 s (8 atoms, 361 k-points, spin-polarised, light settings) on 4 vCPUs (AMD EPYC), summing to 42 s.", "r²SCAN single point, 2 runs (8 atoms, 392 k-points, spin-polarised, light settings): 8 to 9 s each on 16 vCPUs (AMD EPYC).", "r²SCAN relaxation (4 atoms, 722 k-points, 5 steps): 8 s on 4 vCPUs (AMD EPYC).", "r²SCAN relaxation (4 atoms, 4,624 k-points, 5 steps): 11 s on 16 vCPUs (AMD EPYC).", "r²SCAN single point with band energies (4 atoms, 800 k-points, bands at 438 k-points): 12 s on 4 vCPUs (AMD EPYC).", "r²SCAN single point with density of states (4 atoms, 2,700 k-points): 10 s on 4 vCPUs (AMD EPYC).", "r²SCAN+SOC single point with density of states (4 atoms, 2,700 k-points): 16 s on 16 vCPUs (AMD EPYC).", "Together these used 17 vCPU-minutes."]}}